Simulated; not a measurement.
{"formula": "Pd2AuGa", "space_group": "Fmmm", "property": "plasma frequency and Fermi velocity", "method": {"name": "r²SCAN", "program": "The DFT code and BoltzTraP2 26.3.1", "known_error": "In our tests on 28 metals, its plasma frequencies missed the measured ones by 13% in the median and were mostly too high, most of all in the magnets Fe and FeSn, at 1.7 and 2.6 times the measured."}, "notes": ["BoltzTraP2 interpolated the bands from 15625 irreducible k-points. The sums over the Fermi surface are at 300 K, without spin–orbit coupling. The plasma frequency is Drude's, unscreened. All electrons are taken to have one mean free path λ, which isn't calculated. Correlations that make electrons heavier are left out."], "structure": {"cell": {"a": 7.553, "b": 7.97, "c": 8.162}, "sites": [["Pd", "8f", 0.25, 0.25, 0.25], ["Pd", "8g", 0.2071, 0, 0], ["Au", "8h", 0, 0.2881, 0], ["Ga", "8i", 0, 0, 0.2483]], "relaxed_in": "r²SCAN", "starting_structure": "a calculated one from the Alexandria database"}, "values": {"plasma_frequency_eV": 2.96, "rms_fermi_velocity_1e5_m_per_s": 6.09, "resistivity_times_mean_free_path_1e-16_ohm_m2": 35.8, "lowest_plasma_frequency_eV": 2.46, "highest_plasma_frequency_eV": 3.19, "resistivity_times_mean_free_path_along_best_axis_1e-16_ohm_m2": 30.3, "resistivity_times_mean_free_path_along_worst_axis_1e-16_ohm_m2": 48.8}, "ground_state": {"method": "r²SCAN", "program": "dft", "energy_above_hull_meV_per_atom": 38, "magnetic_order": "none"}, "notes_on_the_results": {"notes": ["The plasma frequency is 3.19 eV along b, 3.16 along a and 2.46 along c, with a root mean square of 2.96. On their own k-mesh, these sums have 0.14 states per eV and atom at the Fermi level.", "The resistivity times λ is 30.3 × 10⁻¹⁶ Ω m² along b, 33.1 along a and 48.8 along c, with a harmonic mean of 35.8."]}, "run_times": {"this_property": ["r²SCAN single point with band energies (8 atoms, 7×7×7 k-mesh, bands at 110 k-points): 37 s on 4 vCPUs (Intel Xeon).", "r²SCAN single point with band energies, 25 runs (8 atoms, 7×7×7 k-mesh): from 14 s (bands at 729 k-points) to 46 s (bands at 1,343 k-points) on 16 vCPUs (Intel Xeon), summing to 11 min.", "BoltzTraP2, band interpolation and Boltzmann transport, 4 runs (8 atoms, 4 bands): from 4 s (110 irreducible k-points) to 21 s (1,963 irreducible k-points) on 4 vCPUs (Intel Xeon), summing to 37 s.", "BoltzTraP2, band interpolation and Boltzmann transport, 2 runs (8 atoms, 4 bands): 1.9 min (5,373 irreducible k-points) and 14 min (15,625 irreducible k-points) on 32 vCPUs (AMD EPYC).", "Together these used 12 vCPU-hours."]}}